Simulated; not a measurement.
{"formula": "Sc2CoNiGa", "space_group": "Imm2", "property": "relaxed structure and formation energy", "method": {"name": "r²SCAN", "program": "dft", "known_error": "On magnetic metals in our tests, it missed measured formation enthalpies by 0.08 eV per atom and volumes by 2% on average. Its competing phases and elements may have used one too. Put on one zero, their energies agreed within 0.13 meV per atom in nine of ten, but about one magnetic run in fifty ended in another state."}, "notes": ["A learned potential took the relaxation's first steps, and DFT finished it. No distortion of lower symmetry was looked for, except any that an order of spins or orbitals brings, so the crystal may be unstable against one.", "The hull is built from a list of measured and predicted phases of these elements, in the same method. Most of those were relaxed by a learned potential and then loosely by DFT, which in a few left the potential's cell as it was.", "In our tests the cohesive energies of 22 transition metals missed by 0.4 eV per atom on average, and a compound carries its elements' errors in proportion.", "The states at the Fermi level are averaged over about 0.1 eV.", "Our list of phases has no other structure of this formula, so none was compared.", "r²SCAN puts the magnetic metals Cr, Fe and Co too low in energy beside many of their compounds, so one that has been made can seem unstable, most of all where that element is among its competing phases. In our tests, the formation energies of CoSb, Co₂P, Zr₂Co, HfCo₂, FeGe, FeSi and Cr₃Si lay about 0.1 to 0.2 eV per atom above measured ones, but those of Pt's alloys with Cr or Fe (CrPt₃, FePt, FePt₃ and Fe₃Pt) lay about as far below."], "caution": "Some of these results are doubtful; see the notes after them.", "structure": {"cell": {"a": 4, "b": 7.554, "c": 5.172}, "sites": [["Sc", "4d", 0, 0.2964, 0], ["Co", "2a", 0, 0, 0.2778], ["Ni", "2a", 0, 0, 0.7329], ["Ga", "2b", 0, 0.5, 0.5078]], "relaxed_in": "r²SCAN", "before_relaxation": {"source": "a calculated one from the Open Quantum Materials Database", "space_group": "Imm2", "cell": {"a": 4.032, "b": 7.55, "c": 5.21}, "sites": [["Sc", "4d", 0, 0.297, 0], ["Co", "2a", 0, 0, 0.275], ["Ni", "2a", 0, 0, 0.7316], ["Ga", "2b", 0, 0.5, 0.5071]]}}, "values": {"formation_energy_eV_per_atom": -0.495, "energy_above_hull_meV_per_atom": 44, "cohesive_energy_eV_per_atom": 4.55, "band_gap_eV": 0.0, "states_at_fermi_level_per_eV_per_atom": 0.62, "unenhanced_sommerfeld_coefficient_mJ_per_K2_per_mol_of_atoms": 1.46, "density_g_per_cm3": 5.89, "volume_Å3_per_atom": 15.63, "magnetic_order": "antiferromagnetic", "kind_of_order_is_decided_in_this_method": false, "net_moment_μB_per_formula_unit": 0.0, "dimensions_of_bonding": 3, "is_polar": true, "nearest_neighbours_Å": {"Co–Ni": 2.35, "Co–Ga": 2.44, "Sc–Ni": 2.63}, "neighbours": {"Sc": "3 Ni (1 at 2.63 and 2 at 2.80 Å), 3 Co (1 at 2.66 and 2 at 2.77 Å), 4 Ga (1 at 2.97, 2 at 3.00 and 1 at 3.04 Å) and 5 Sc (1 at 3.08 and 4 at 3.34 Å)", "Co": "2 Ni at 2.35 and 2.82 Å, 2 Ga at 2.44 Å and 6 Sc (2 at 2.66 and 4 at 2.77 Å)", "Ni": "2 Co at 2.35 and 2.82 Å, 2 Ga at 2.45 Å and 6 Sc (2 at 2.63 and 4 at 2.80 Å)", "Ga": "2 Co at 2.44 Å, 2 Ni at 2.45 Å and 8 Sc (2 at 2.97, 4 at 3.00 and 2 at 3.04 Å) [distorted icosahedron]"}, "shortest_distances_of_other_pairs_Å": {"Co–Co": 4.0, "Ni–Ni": 4.0, "Ga–Ga": 4.0}, "lowest_mixture_of_other_formulas": [{"formula": "Sc2Ni2Ga", "space_group": "Immm", "share_of_atoms": 0.5, "formation_energy_eV_per_atom": -0.615, "structure_is_by_analogy": true}, {"formula": "Sc2Co3Ga", "space_group": "P6_3/mmc", "share_of_atoms": 0.3, "formation_energy_eV_per_atom": -0.416, "structure_is_from": "OQMD"}, {"formula": "Sc2CoGa", "space_group": "P4/mmm", "share_of_atoms": 0.2, "formation_energy_eV_per_atom": -0.531, "structure_is_from": "Alexandria"}], "energy_above_that_mixture_meV_per_atom": 44}, "notes_on_the_results": {"notes": ["The formation energy is relative to hcp Sc (ferromagnetic in r²SCAN, unlike the real metal; the moments lower that metal by about 40 meV per Sc atom), ferromagnetic fcc Co (lower in r²SCAN than its usual form), ferromagnetic fcc Ni and α-Ga.", "The relaxed crystal is itself among the listed phases, one from OQMD.", "The magnetic order is undecided, since the lowest states are too close to rank with confidence. Only some starts reach its moments, and DFT often gives such a metal moments that the real one lacks, so this one's may not be real."]}, "run_times": {"relaxation_and_ground_state": ["The learned potential PET-OMat, first guess at the structure, which DFT may not use (5 atoms): 8 s on 4 vCPUs (AMD EPYC).", "r²SCAN single point, 8 runs: from 13 s (5 atoms, 576 k-points, light settings) to 62 s (10 atoms, 288 k-points, spin-polarised, light settings) on 4 vCPUs (AMD EPYC), summing to 3.4 min.", "r²SCAN single point, 4 runs (10 atoms, spin-polarised): from 28 s (288 k-points, light settings) to 42 s (576 k-points) on 16 vCPUs (AMD EPYC), summing to 2.4 min.", "r²SCAN relaxation, 2 runs (5 atoms, 576 k-points, 5 steps): 25 to 27 s each on 4 vCPUs (AMD EPYC).", "r²SCAN relaxation, 2 runs (4 steps): 12 s (5 atoms, 1,152 k-points) and 54 s (10 atoms, 576 k-points, spin-polarised) on 16 vCPUs (AMD EPYC).", "r²SCAN single point with band energies (10 atoms, 576 k-points, bands at 399 k-points, spin-polarised): 83 s on 16 vCPUs (AMD EPYC).", "Together these used 95 vCPU-minutes."]}}